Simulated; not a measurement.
{"material": "amorphous In₂Ga₂ZnO₇", "nominal_atomic_percent": {"Ga": 16.67, "In": 16.67, "O": 58.33, "Zn": 8.33}, "how_its_cells_were_made": "The learned potential PET-MAD-S 1.6 cooled 6 melts of about 102 atoms (starting temperature 3100 to 3500 K) at 69 to 77 K/ps, with its pressure corrected to DFT's, to 45% of their starting temperature, and then to 300 K in a few ps. VASP, in r²SCAN+rVV10 without spin, then relaxed each glass's atoms and volume at 0 K. Springs kept the hot anions from pairing. So fast a quench leaves more disorder than a real glass has, and the composition may really crystallise or unmix.", "cell": "Number 4 of 6. One cell's values scatter about the glass's.", "atoms_in_the_cell": {"Ga": 17, "In": 17, "O": 60, "Zn": 9}, "structure": {"method": "A learned potential's quench, last relaxed in r²SCAN+rVV10 by our DFT code.", "cubic_cell_side_angstrom": 10.901, "positions_angstrom": {"Ga": [[6.17, 7.25, 7.36], [0.92, 2.56, 9.97], [7.56, 9.93, 10.57], [8.45, 0.29, 2.99], [7.69, 10.4, 7.35], [0.94, 4.33, 1.43], [9.23, 5.67, 3.57], [1.1, 7.08, 2.76], [2.66, 1.37, 1.79], [5.06, 0.48, 8.12], [7.87, 6.91, 9.63], [2.64, 10.1, 3.62], [5.58, 10.6, 1.44], [1.36, 8.17, 10.77], [3.79, 8.09, 1.71], [2.59, 9.46, 6.51], [3.55, 3.31, 8.23]], "In": [[5.65, 2.35, 10.79], [2.86, 6.63, 7.81], [8.57, 5.06, 6.51], [8.98, 8.22, 5.45], [4.92, 4.41, 5.5], [6.72, 7.13, 2.12], [4.94, 5.83, 10.45], [10.87, 0.2, 0.82], [3.82, 4.54, 2.38], [10.33, 2.64, 3.91], [8.51, 4.79, 0.82], [3.92, 7.32, 4.72], [8.71, 2.48, 9.11], [10.86, 5.5, 8.87], [2.24, 0.08, 9.1], [10.48, 8.79, 8.39], [5.99, 9.71, 4.78]], "O": [[10.26, 1.61, 10.13], [3.19, 8.01, 10.89], [8.42, 1.29, 7.52], [3.28, 1.02, 3.88], [3.72, 5.05, 8.87], [7.54, 3.34, 10.52], [7.51, 6.11, 7.96], [2.09, 3.1, 2.22], [6.99, 8.69, 6.47], [1.84, 2.45, 8.39], [4.18, 9.76, 2.29], [10.06, 7.11, 7.04], [6.63, 10.39, 8.84], [10.77, 6.83, 4.06], [3.96, 9.42, 5.11], [2.19, 7.52, 6.01], [1.03, 10.11, 7.61], [5.27, 3.38, 3.62], [5.04, 2.29, 8.75], [9.38, 5.93, 10.18], [1.9, 1.34, 10.9], [6.78, 0.65, 0.35], [1.97, 5.77, 1.82], [8.79, 6.9, 2.13], [0.67, 9.79, 10.17], [3.4, 0.36, 7.17], [4.72, 6.5, 1.64], [4.19, 10.78, 9.76], [3.44, 8.63, 8.01], [8.92, 10.2, 1.08], [3.57, 3.17, 6.4], [4.58, 4.02, 0.5], [8.29, 1.82, 4.29], [7.62, 4.82, 2.72], [6.5, 0.13, 3.15], [1.04, 7.27, 9.17], [10.19, 4.3, 2.21], [8.59, 8.66, 9.51], [1.27, 5.14, 7.22], [9.99, 1.24, 2.45], [6.94, 6.14, 0.16], [3.54, 5.36, 4.24], [9.4, 9.88, 6.73], [0.76, 4.27, 10.49], [4.51, 1.38, 1.46], [0.36, 8.06, 1.39], [8.16, 6.42, 4.95], [5.81, 7.86, 3.82], [5.69, 7.44, 9.17], [6.21, 0.36, 6.33], [4.85, 6.36, 6.47], [9.9, 4.38, 4.93], [1.46, 10.1, 5.07], [9.79, 3.88, 7.9], [1.63, 10.78, 2.14], [6.33, 8.95, 0.76], [8.82, 9.53, 3.79], [2.57, 8.09, 3.16], [0.62, 1.93, 5.57], [6.93, 3.82, 5.88]], "Zn": [[2.74, 1.53, 5.67], [5.06, 1.52, 3.42], [4.57, 8.93, 9.61], [9.5, 8.63, 2.06], [0.61, 6.41, 5.82], [0.63, 3.34, 6.86], [7.21, 3.39, 3.8], [7.36, 1.94, 6.06], [0.06, 0.08, 6.08]]}}, "density": {"method": "The volume that VASP's r²SCAN+rVV10 gave after the learned potential's quench.", "known_error": "It was 4% from the measured density (root mean square) in 45 oxide glasses and dense films.", "g_per_cm3": 6.01}, "thermal_conductivity": {"method": "Calculated by the harmonic theory of Allen and Feldman, in r²SCAN+rVV10 without spin, by our plane-wave PAW DFT code. That relaxed the cell's atoms again at its volume, to 0.003 eV/Å, and found its force constants by perturbation theory, at 500 eV and Γ. They were interpolated to 4×4×4 wavevectors, with the long-ranged forces of the Born charges. A mode's diffusivity sums its couplings to the others by the heat flux, and we gave that sum's delta function a Gaussian's standard deviation of 0.98 meV, which is four spacings of the lower half of the modes. The modes have Bose–Einstein statistics, and the structure is frozen at every temperature. Anharmonicity, the long free paths of sound waves, any electrons' heat and a film's interfaces are left out.", "known_error": "It usually reads low, and it failed its check on films. For about 55 bulk oxide glasses at room temperature, it gave a median 0.8 of the measured value, and 0.65 to 1.1 for eight in ten. About a quarter of those were measured as diffusivities, which we multiplied by our own heat capacities. For 19 oxide and nitride films the median was 0.8 too, but that range was 0.5 to 1.6, and it predicted the changes between one laboratory's films no better than assuming none. In–Zn and In–Ga–Zn oxides read 0.45 to 0.75, and no oxide of Hf or Zr could be checked. Other temperatures are nearly unchecked, and the cold values can be much lower still, as Si₃N₄'s was at 100 K.", "at_300_k_w_per_m_k": 0.801, "along_x_y_and_z_at_300_k_w_per_m_k": [0.763, 0.835, 0.804], "by_temperature_w_per_m_k": {"100 K": 0.456, "150 K": 0.596, "200 K": 0.69, "250 K": 0.755, "300 K": 0.801, "400 K": 0.856, "500 K": 0.886, "600 K": 0.903}}, "dielectric_response": {"method": "Perturbation theory in r²SCAN+rVV10 by our DFT code, on a shifted 2×2×2 mesh, with the ions' part from the harmonic modes at Γ. One soft mode can dominate that part in a cell.", "known_error": "These weren't themselves checked against measurements. In 356 oxide cells both constants were a median 2% above those of a method in VASP, whose static constant erred by about 25% against measured oxides. That one was 1.6 to 1.8 times too high for five of nine films with much La or Zr, and only 0.4 to 0.6 of the four highest measured constants, those of Nb₂O₅, SrTa₂O₆, LaLuO₃ and a bismuth borate.", "electronic_dielectric_constant": 4.09, "static_dielectric_constant": 13.9, "mean_born_charges_e": {"Ga": 2.96, "In": 3.23, "O": -2.07, "Zn": 2.1}}, "run_times": ["r²SCAN+rVV10 relaxation, perturbation theory with a field and Allen–Feldman sums in our DFT code (103 atoms): 769 s on 16 vCPUs (AMD EPYC)."]}